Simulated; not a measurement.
{"formula": "CdTe", "space_group": "F-43m", "property": "relaxed structure and ground state", "method": {"name": "vdW-DF-cx", "program": "VASP 6.6.1", "in_general": "The crystal is relaxed with density functional theory in VASP, a plane-wave PAW code, using vdW-DF-cx, a nonlocal van der Waals functional, with spin. DFT starts from a learned potential's guess (PET-MAD or PET-OMat) where that lies near the starting structure, and from the starting structure too where the guess goes far. A few collinear magnetic orders are tried wherever a moment survives, and the relaxation keeps the starting symmetry unless such an order lowers it. All this is at 0 K, for perfectly ordered crystals, without zero-point energy, spin–orbit coupling or a Hubbard U. VASP gives the energies, forces and stresses, and our own optimiser moves the atoms and the cell, with the stress corrected for the finite cutoff.", "caveats": ["Spin–orbit coupling, which is left out, may narrow this gap. In our tests on 257 tellurides, pooled over methods from PBE and r²SCAN to hybrids and G₀W₀, it took 0.2 eV off the gap in the median, and up to 0.6."]}, "values": {"volume_Å3_per_atom": 34.54, "density_g_per_cm3": 5.77, "formation_energy_eV_per_atom": -0.342, "band_gap_eV": 0.63, "least_direct_gap_eV": 0.63, "magnetic_order": "none"}, "structure": {"cell": {"a": 6.513}, "sites": [["Cd", "4a", 0, 0, 0], ["Te", "4c", 0.25, 0.25, 0.25]], "relaxed_in": "vdW-DF-cx", "starting_structure": "a measured one from the Crystallography Open Database", "before_relaxation": {"space_group": "F-43m", "cell": {"a": 6.48}, "sites": [["Cd", "4a", 0, 0, 0], ["Te", "4c", 0.25, 0.25, 0.25]]}}, "measured": ["Measured at an unlisted temperature: a = 6.480 Å (Wyckoff, Crystal Structures, volume 1, 1963; COD 9008840). The relaxed volume is 1.5% larger."], "notes_on_the_results": {"notes": ["Relaxed CdTe: space group F-43m, 2 atoms in the primitive cell, 34.54 Å³ per atom, 5.77 g/cm³", "Neighbours: Cd has 4 Te at 2.82 Å [CdTe₄ tetrahedron]. Te has 4 Cd at 2.82 Å.", "Formation energy: −0.342 eV per atom, from hcp Cd (space group P6_3/mmc) and trigonal Te (space group P3_121).", "Magnetism: no moments survive from a start with parallel spins.", "Band gap (vdW-DF-cx): 0.63 eV, direct, at Γ. Spin–orbit coupling, which is left out, may narrow this gap. In our tests on 257 tellurides, pooled over methods from PBE and r²SCAN to hybrids and G₀W₀, it took 0.2 eV off the gap in the median, and up to 0.6."]}, "run_times": {"this_calculation": ["VASP, vdW-DF-cx single point, 3 runs (2 atoms): from 15 s (7×7×7 k-mesh) to 24 s (864 k-points) on 16 vCPUs (AMD EPYC), summing to 56 s.", "The learned potential PET-OMat, finite-difference Hessian to precondition DFT's relaxation (2 atoms): 8 s on 4 vCPUs (AMD EPYC).", "VASP, vdW-DF-cx relaxation (2 atoms, 5×5×5 k-mesh, 3 steps): 30 s on 16 vCPUs (AMD EPYC).", "VASP, vdW-DF-cx single point with band energies (2 atoms, 7×7×7 k-mesh, bands at 74 k-points): 22 s on 16 vCPUs (AMD EPYC).", "Together these used 29 vCPU-minutes."]}}